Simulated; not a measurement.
{"material": "ZrNi₂Ga on Si(110)", "family": "metallic compounds on silicon and germanium", "design": {"semiconductor": "Si", "face": "(110)", "contact": "ZrNi2Ga"}, "name": "ZrNi₂Ga on Si(110)", "semiconductor": "Si", "semiconductor_face": "(110)", "contact": "ZrNi2Ga", "contact_structure": "relaxed from COD 1522464", "contact_space_group": "Fm-3m", "spin": "none, so any magnetic order is left out", "terminating_element": null, "segregated_element": null, "method": "Periodic cells of alternating semiconductor and contact, each with two interfaces and its own orientation of the contact, which takes the strain. The learned potential PET-MAD chose each cell's endings and arrangement. Our DFT code then relaxed all but the semiconductor's middle in r²SCAN (PAW, 480 eV). A barrier joins r²SCAN's Fermi level to the bulk's HSE06 band edges through the electrostatic potential in that middle, with spin–orbit coupling in the valence edge. It and the interface energy are means of the cell's two interfaces. The interface energy is against the bulk semiconductor and the strained contact, whose strain energy is the learned potential's, at the chemical potentials given, which are in the middle of any range that is left free, and against the pure element for any added atoms. That with no reservoir has each cell at the potentials that favour it least, of those that the two crystals allow. A relaxation has settled once its forces are under 0.12 eV/Å and the next step promises under 0.03 eV, or once they are under 0.35 eV/Å and two steps have gained under 0.03 eV.", "check_against_measurements": {"summary": "This method failed its comparison with measurements on such contacts. Against published barriers of 12 compound contacts on Si and Ge, half of them sputtered nitrides and most with one reading, it was 0.30 eV off (root mean square). The difference between two contacts was 0.36 eV off, which is worse than the 0.26 eV of predicting none, and had the right sign in only 7 of 18 pairs that differ by 0.2 eV or more. Three of the nitrides, including the worst miss, had an amorphous layer at the interface, which the calculation lacks, but it fails without them too. SiGe and interface energies are unchecked. So these values are this method's, and aren't known to be a real contact's.", "properties": {}}, "notes": ["every interface is clean and at 0 K; the search lets the outer 3 to 4 Å of each crystal mix, which for a reactive metal can take up most or all of the contact, as that may be only 11 Å thick", "the search is short and can miss the lowest arrangement, and the barriers have no image lowering or band bending", "the k-mesh is shifted to leave out the zone's centre, so states at a band's very edge aren't sampled; a negative barrier means that the Fermi level lies in the band, and its size is rough", "VASP supplied the band edges' small steps from the k-mesh to the true extrema, and the spin–orbit shift"], "caution": "Some of these results are doubtful; see the notes after them.", "electron_barrier_eV": 0.35, "hole_barrier_eV": 0.77, "hse06_band_gap_eV": 1.12, "interface_energy_J_per_m2": -0.01, "interface_energy_with_no_reservoir_J_per_m2": 0.62, "values_are": "means over the cells", "cells_without_a_result": 0, "barrier_standard_error_eV": 0.1, "barrier_standard_error_is": "from the 0.14 eV by which such a contact's cells usually scatter", "chemical_potentials_against_the_elements_eV": {"Si": 0.0, "Zr": -0.72, "Ni": -0.36, "Ga": -0.72}, "cells": [{"contact_face": "(100)", "contact_strains_percent": [0.3, -5.4], "area_angstrom2": 104.6, "formula": "Ga24Ni62Si150Zr26", "electron_barrier_eV": 0.38, "hole_barrier_eV": 0.74, "interface_energy_J_per_m2": -0.14, "rough_electron_barriers_at_the_semiconductors_upper_and_lower_faces_from_the_field_in_its_middle_eV": [0.33, 0.43], "k_mesh": [4, 2, 1], "largest_force_eV_per_angstrom": 0.175, "relaxation_settled": true, "thickest_mixed_layer_angstrom": 2.2, "contact_atoms": 112, "contact_atoms_over_3.6_angstrom_from_the_semiconductors": 59, "structure_from_the_learned_potential": {"lattice_angstrom": [[-7.693, 5.44, 0.0], [-3.846, -10.879, 0.0], [0.747, -0.391, 42.261]], "species": ["Ni", "Ni", "Ni", "Ni", "Ni", "Ni", "Ni", "Ni", "Ni", "Ni", "Ni", "Ni", "Ga", "Ga", "Ga", "Ga", "Ga", "Ga", "Zr", "Zr", "Zr", "Zr", "Zr", "Zr", "Ni", "Ni", "Ni", "Ni", "Ni", "Ni", "Ni", "Si", "Si", "Si", "Si", "Si", "Ni", "Si", "Si", "Si", "Si", "Ni", "Si", "Ni", "Ni", "Ni", "Zr", "Ni", "Si", "Si", "Si", "Si", "Si", "Si", "Si", "Si", "Si", "Si", "Si", "Si", "Si", "Si", "Si", "Si", "Si", "Si", "Si", "Si", "Si", "Si", "Si", "Si", "Si", "Si", "Si", "Si", "Si", "Si", "Si", "Si", "Si", "Si", "Si", "Si", "Si", "Si", "Si", "Si", "Si", "Si", "Si", "Si", "Si", "Si", "Si", "Si", "Si", "Si", "Si", "Si", "Si", "Si", "Si", "Si", "Si", "Si", "Si", "Si", "Si", "Si", "Si", "Si", "Si", "Si", "Si", "Si", "Si", "Si", "Si", "Si", "Si", "Si", "Si", "Si", "Si", "Si", "Si", "Si", "Si", "Si", "Si", "Si", "Si", "Si", "Si", "Si", "Si", "Si", "Si", "Si", "Si", "Si", "Si", "Si", "Si", "Si", "Si", "Si", "Si", "Si", "Si", "Si", "Si", "Si", "Si", "Si", "Si", "Si", "Si", "Si", "Si", "Si", "Si", "Si", "Si", "Si", "Si", "Si", "Si", "Si", "Si", "Si", "Si", "Si", "Si", "Si", "Si", "Si", "Zr", "Ni", "Ni", "Ni", "Ni", "Ni", "Si", "Si", "Si", "Si", "Si", "Si", "Si", "Si", "Si", "Si", "Ni", "Ni", "Ni", "Ni", "Ni", "Ni", "Ni", "Ni", "Zr", "Zr", "Zr", "Zr", "Ga", "Zr", "Zr", "Ga", "Ga", "Ga", "Ga", "Ga", "Ni", "Ni", "Ni", "Ni", "Ni", "Ni", "Ni", "Ni", "Ni", "Ni", "Ni", "Ni", "Zr", "Zr", "Zr", "Zr", "Zr", "Zr", "Ga", "Ga", "Ga", "Ga", "Ga", "Ga", "Ni", "Ni", "Ni", "Ni", "Ni", "Ni", "Ni", "Ni", "Ni", "Ni", "Ni", "Ni", "Zr", "Zr", "Zr", "Zr", "Zr", "Zr", "Ga", "Ga", "Ga", "Ga", "Ga", "Ga"], "cartesian_positions_angstrom": [[-4.481, -4.694, -18.057], [-10.349, -3.17, -18.076], [-8.551, -6.734, -18.073], [-7.596, 5.139, -18.158], [-3.326, -2.076, -17.872], [-5.686, 1.488, -18.007], [-8.523, 2.406, -18.048], [-9.298, -0.223, -17.916], [-6.226, -7.82, -17.605], [-2.763, 0.485, -17.95], [-8.0, -4.2, -17.67], [-6.795, -0.779, -17.66], [-6.64, 3.344, -16.86], [-4.782, -9.437, -16.706], [-8.637, -2.108, -16.57], [-2.707, -4.001, -16.597], [-6.665, -5.763, -16.493], [-4.606, -0.367, -16.494], [-5.756, -2.958, -16.687], [-3.898, -6.777, -16.676], [-9.857, -4.95, -16.064], [-1.593, -1.262, -16.024], [-7.538, 0.905, -15.889], [-4.084, 2.293, -15.915], [-7.682, -4.087, -14.977], [-9.726, -0.405, -14.93], [-5.938, -7.343, -14.743], [-7.635, -1.665, -14.515], [-3.944, -8.934, -14.53], [-6.131, 3.539, -14.57], [-4.257, -4.361, -14.65], [-4.044, -1.96, -14.578], [-8.021, -6.198, -14.238], [-9.505, -2.931, -13.993], [-2.047, -3.543, -14.159], [-7.693, 5.158, -13.854], [-3.916, 0.204, -13.908], [-3.931, -6.627, -13.943], [-5.81, 1.381, -13.684], [-6.024, -3.154, -13.823], [-2.045, 1.343, -13.578], [-2.076, -1.319, -13.288], [-8.121, 0.162, -13.191], [-5.865, -0.97, -13.012], [-3.897, 2.747, -12.962], [-7.802, 2.553, -12.962], [-6.024, -5.5, -12.457], [-2.892, -5.037, -12.63], [-8.562, -6.296, -11.766], [-3.841, -1.12, -11.778], [-7.173, 4.462, -11.697], [-2.175, -3.036, -11.723], [-5.824, 2.468, -11.575], [-9.506, -2.699, -11.578], [-5.805, -8.243, -11.585], [-5.674, -2.702, -11.495], [-3.788, -6.886, -11.432], [-7.641, -1.285, -11.373], [-7.706, -5.463, -9.685], [-3.825, -5.457, -9.568], [-3.821, -10.826, -9.637], [-3.824, -0.008, -9.675], [-9.582, -4.036, -9.621], [-5.755, -4.117, -9.618], [-1.934, -4.05, -9.617], [-1.931, 1.368, -9.619], [-5.75, 1.328, -9.55], [-7.701, 0.054, -9.496], [-7.679, 4.094, -7.729], [-7.662, -6.808, -7.727], [-3.845, -1.359, -7.739], [-3.85, -6.812, -7.646], [-9.61, -2.703, -7.677], [-5.756, -8.179, -7.683], [-5.779, -2.714, -7.696], [-5.751, 2.743, -7.687], [-1.921, -2.693, -7.697], [-7.698, -1.351, -7.636], [-5.767, -4.08, -5.772], [-5.759, 1.371, -5.768], [-1.917, -4.067, -5.776], [-5.773, -9.534, -5.762], [-9.613, -4.086, -5.773], [-3.853, -0.011, -5.788], [-7.687, -5.442, -5.79], [0.003, -0.004, -5.781], [-3.842, -5.428, -5.755], [-7.685, 0.019, -5.74], [-3.846, -1.36, -3.846], [-7.693, -6.8, -3.846], [-7.693, 4.08, -3.846], [-3.846, -6.8, -3.846], [-7.693, -1.36, -3.846], [-5.77, -8.159, -3.846], [-5.77, -2.72, -3.846], [-9.616, -2.72, -3.846], [-1.923, -2.72, -3.846], [-5.77, 2.72, -3.846], [-5.77, -9.519, -1.923], [-5.77, -4.08, -1.923], [-9.616, -4.08, -1.923], [-1.923, -4.08, -1.923], [-5.77, 1.36, -1.923], [-3.846, -5.44, -1.923], [-3.846, 0.0, -1.923], [-7.693, 0.0, -1.923], [0.0, 0.0, -1.923], [-7.693, -5.44, -1.923], [-3.846, -6.8, 0.0], [-3.846, -1.36, 0.0], [-7.693, -1.36, 0.0], [-7.693, 4.08, 0.0], [-7.693, -6.8, 0.0], [-1.923, -2.72, 0.0], [-5.77, -8.159, 0.0], [-5.77, 2.72, 0.0], [-9.616, -2.72, 0.0], [-5.77, -2.72, 0.0], [-1.923, -4.08, 1.923], [-5.77, -9.519, 1.923], [-5.77, 1.36, 1.923], [-9.616, -4.08, 1.923], [-5.77, -4.08, 1.923], [0.0, 0.0, 1.923], [-3.846, -5.44, 1.923], [-7.693, -5.44, 1.923], [-7.693, 0.0, 1.923], [-3.846, 0.0, 1.923], [-7.693, 4.08, 3.846], [-3.846, -6.8, 3.846], [-7.693, -6.8, 3.846], [-7.693, -1.36, 3.846], [-3.846, -1.36, 3.846], [-9.616, -2.72, 3.846], [-1.923, -2.72, 3.846], [-5.77, -2.72, 3.846], [-5.77, 2.72, 3.846], [-5.77, -8.159, 3.846], [-9.617, -4.081, 5.781], [-1.921, -4.093, 5.751], [-5.762, -4.075, 5.77], [-5.783, 1.356, 5.76], [-5.78, -9.526, 5.776], [-7.697, -0.017, 5.785], [-0.01, 0.007, 5.78], [-3.856, -0.003, 5.776], [-7.684, -5.427, 5.748], [-3.85, -5.448, 5.776], [-5.781, 2.768, 7.638], [-7.689, -6.805, 7.642], [-3.843, -1.377, 7.694], [-1.934, -2.746, 7.669], [-9.628, -2.718, 7.71], [-3.863, -6.824, 7.698], [-5.775, -8.18, 7.713], [-7.691, -1.374, 7.729], [-5.766, -2.728, 7.705], [-7.722, 4.085, 7.711], [-5.754, 1.402, 9.516], [-7.688, -5.441, 9.532], [-3.873, 0.01, 9.598], [-1.97, -4.139, 9.555], [-7.67, 0.045, 9.614], [-5.764, -4.135, 9.593], [-9.596, -4.08, 9.635], [-3.86, -5.515, 9.637], [-5.782, -9.532, 9.678], [-11.539, -5.453, 9.688], [-2.118, -2.727, 11.383], [-7.736, -6.69, 11.485], [-4.466, -0.97, 11.637], [-5.762, 2.648, 11.52], [-7.799, 3.896, 11.569], [-5.853, -2.917, 11.58], [-5.909, -8.157, 11.641], [-9.623, -2.857, 11.658], [-3.842, -6.782, 11.664], [-7.171, -0.86, 11.734], [-4.087, -9.885, 12.535], [-5.748, 0.546, 12.972], [-9.459, -0.968, 13.022], [-3.931, -2.874, 12.894], [-7.65, -2.79, 13.054], [-5.738, -6.4, 13.188], [-1.703, -4.011, 13.247], [-7.715, -5.276, 13.425], [-3.795, -0.678, 13.902], [-3.777, -5.265, 13.652], [-5.661, 2.696, 13.886], [-9.631, -3.592, 13.911], [-5.769, -3.791, 13.989], [-7.563, -0.354, 14.087], [-7.93, 4.188, 14.184], [-5.723, -8.496, 14.231], [-3.603, -7.482, 14.474], [-9.653, -5.816, 14.43], [-2.321, -2.318, 14.758], [-5.714, -1.604, 14.811], [-7.67, 1.93, 14.789], [-7.613, -7.217, 14.867], [-1.992, 0.193, 14.939], [-4.67, 1.053, 15.174], [-2.028, -4.893, 15.859], [-5.527, -6.108, 15.974], [-8.056, -2.534, 15.94], [-3.661, -9.804, 16.035], [-6.68, 0.186, 16.428], [-3.798, -0.878, 16.782], [-5.877, 3.109, 16.569], [-4.873, -3.466, 16.438], [-8.623, -5.238, 16.599], [-2.911, 1.969, 16.554], [-1.006, -1.656, 16.63], [-3.001, -7.245, 16.811], [-7.982, 1.723, 17.73], [-2.712, -3.116, 17.568], [-7.317, -6.908, 17.678], [-6.273, -1.862, 17.615], [-1.619, 0.406, 17.804], [-6.782, -4.363, 17.906], [-4.946, 1.197, 17.89], [-8.7, -0.853, 17.959], [-3.848, -5.324, 17.99], [-9.677, -3.533, 18.114], [-4.889, -7.967, 18.086], [-6.918, 4.919, 18.1], [-6.709, 0.099, 19.447], [-4.805, -3.298, 19.349], [-2.914, -7.101, 19.699], [-8.659, -5.455, 19.564], [-3.08, 2.041, 19.528], [-1.155, -1.65, 19.45], [-5.779, -6.104, 19.458], [-3.976, -9.736, 19.661], [-5.998, 2.858, 19.539], [-3.884, -0.655, 19.678], [-1.934, -4.432, 19.542], [-7.732, -2.651, 19.508], [-4.825, 0.915, 21.29], [-2.97, -2.539, 21.103], [-8.498, -0.824, 21.064], [-6.674, -4.363, 21.014], [-5.052, -7.918, 21.016], [-7.003, 4.788, 21.106], [-4.008, -5.14, 20.955], [-9.448, -3.516, 21.146], [-7.497, -7.006, 21.309], [-2.08, 0.158, 21.246], [-7.793, 1.963, 21.073], [-5.823, -1.667, 21.138], [-7.582, -2.608, 22.811], [-5.696, -6.175, 22.874], [-3.986, -9.598, 22.693], [-5.832, 2.912, 22.514], [-3.967, -0.872, 22.856], [-1.956, -4.354, 22.595], [-3.011, 1.926, 22.756], [-1.012, -1.592, 22.666], [-6.81, 0.204, 22.663], [-4.83, -3.507, 22.565], [-2.759, -7.052, 22.651], [-8.693, -5.303, 22.664]]}, "structure_relaxed_in_r2scan": {"lattice_angstrom": [[-7.693, 5.44, 0.0], [-3.846, -10.879, 0.0], [0.626, -0.371, 42.262]], "species": ["Ni", "Ni", "Ni", "Ni", "Ni", "Ni", "Ni", "Ni", "Ni", "Ni", "Ni", "Ni", "Ga", "Ga", "Ga", "Ga", "Ga", "Ga", "Zr", "Zr", "Zr", "Zr", "Zr", "Zr", "Ni", "Ni", "Ni", "Ni", "Ni", "Ni", "Ni", "Si", "Si", "Si", "Si", "Si", "Ni", "Si", "Si", "Si", "Si", "Ni", "Si", "Ni", "Ni", "Ni", "Zr", "Ni", "Si", "Si", "Si", "Si", "Si", "Si", "Si", "Si", "Si", "Si", "Si", "Si", "Si", "Si", "Si", "Si", "Si", "Si", "Si", "Si", "Si", "Si", "Si", "Si", "Si", "Si", "Si", "Si", "Si", "Si", "Si", "Si", "Si", "Si", "Si", "Si", "Si", "Si", "Si", "Si", "Si", "Si", "Si", "Si", "Si", "Si", "Si", "Si", "Si", "Si", "Si", "Si", "Si", "Si", "Si", "Si", "Si", "Si", "Si", "Si", "Si", "Si", "Si", "Si", "Si", "Si", "Si", "Si", "Si", "Si", "Si", "Si", "Si", "Si", "Si", "Si", "Si", "Si", "Si", "Si", "Si", "Si", "Si", "Si", "Si", "Si", "Si", "Si", "Si", "Si", "Si", "Si", "Si", "Si", "Si", "Si", "Si", "Si", "Si", "Si", "Si", "Si", "Si", "Si", "Si", "Si", "Si", "Si", "Si", "Si", "Si", "Si", "Si", "Si", "Si", "Si", "Si", "Si", "Si", "Si", "Si", "Si", "Si", "Si", "Si", "Si", "Si", "Si", "Si", "Si", "Zr", "Ni", "Ni", "Ni", "Ni", "Ni", "Si", "Si", "Si", "Si", "Si", "Si", "Si", "Si", "Si", "Si", "Ni", "Ni", "Ni", "Ni", "Ni", "Ni", "Ni", "Ni", "Zr", "Zr", "Zr", "Zr", "Ga", "Zr", "Zr", "Ga", "Ga", "Ga", "Ga", "Ga", "Ni", "Ni", "Ni", "Ni", "Ni", "Ni", "Ni", "Ni", "Ni", "Ni", "Ni", "Ni", "Zr", "Zr", "Zr", "Zr", "Zr", "Zr", "Ga", "Ga", "Ga", "Ga", "Ga", "Ga", "Ni", "Ni", "Ni", "Ni", "Ni", "Ni", "Ni", "Ni", "Ni", "Ni", "Ni", "Ni", "Zr", "Zr", "Zr", "Zr", "Zr", "Zr", "Ga", "Ga", "Ga", "Ga", "Ga", "Ga"], "cartesian_positions_angstrom": [[-4.416, -4.784, -18.095], [-10.344, -3.218, -18.112], [-8.543, -6.788, -17.988], [-7.55, 5.118, -18.191], [-3.39, -2.127, -17.989], [-5.647, 1.488, -17.944], [-8.5, 2.406, -18.065], [-9.267, -0.225, -17.938], [-6.242, -7.845, -17.579], [-2.736, 0.462, -17.986], [-8.0, -4.258, -17.636], [-6.782, -0.738, -17.665], [-6.669, 3.327, -16.802], [-4.757, -9.465, -16.731], [-8.58, -2.116, -16.584], [-2.674, -4.0, -16.622], [-6.538, -5.737, -16.463], [-4.561, -0.372, -16.527], [-5.724, -2.946, -16.694], [-3.846, -6.831, -16.659], [-9.864, -4.963, -16.032], [-1.645, -1.268, -16.086], [-7.49, 0.873, -15.831], [-4.069, 2.283, -15.864], [-7.656, -4.091, -14.978], [-9.724, -0.419, -14.94], [-5.922, -7.345, -14.747], [-7.664, -1.668, -14.465], [-3.969, -8.964, -14.516], [-6.108, 3.558, -14.548], [-4.26, -4.377, -14.682], [-4.036, -1.997, -14.633], [-7.981, -6.204, -14.256], [-9.525, -2.914, -14.061], [-2.047, -3.542, -14.211], [-7.741, 5.131, -13.89], [-3.919, 0.153, -13.95], [-3.947, -6.642, -13.938], [-5.775, 1.398, -13.65], [-6.008, -3.144, -13.826], [-2.08, 1.328, -13.591], [-2.098, -1.379, -13.315], [-8.156, 0.194, -13.157], [-5.9, -0.922, -12.99], [-3.89, 2.79, -12.899], [-7.78, 2.55, -12.923], [-5.992, -5.481, -12.459], [-2.858, -5.056, -12.713], [-8.569, -6.258, -11.767], [-3.843, -1.101, -11.805], [-7.187, 4.471, -11.703], [-2.168, -3.08, -11.756], [-5.835, 2.487, -11.557], [-9.5, -2.755, -11.61], [-5.801, -8.263, -11.589], [-5.66, -2.682, -11.504], [-3.767, -6.918, -11.453], [-7.644, -1.324, -11.378], [-7.73, -5.464, -9.669], [-3.848, -5.467, -9.594], [-3.842, -10.829, -9.632], [-3.831, -0.01, -9.688], [-9.598, -4.037, -9.621], [-5.773, -4.106, -9.632], [-1.962, -4.041, -9.625], [-1.945, 1.387, -9.605], [-5.761, 1.331, -9.544], [-7.721, 0.054, -9.521], [-7.694, 4.091, -7.726], [-7.674, -6.804, -7.715], [-3.853, -1.359, -7.744], [-3.866, -6.803, -7.657], [-9.625, -2.698, -7.684], [-5.768, -8.172, -7.668], [-5.786, -2.716, -7.704], [-5.763, 2.745, -7.681], [-1.931, -2.702, -7.696], [-7.709, -1.348, -7.652], [-5.774, -4.077, -5.774], [-5.765, 1.37, -5.767], [-1.924, -4.069, -5.774], [-5.777, -9.534, -5.759], [-9.621, -4.08, -5.776], [-3.858, -0.011, -5.792], [-7.694, -5.439, -5.785], [-0.001, -0.006, -5.781], [-3.847, -5.428, -5.758], [-7.69, 0.015, -5.748], [-3.846, -1.36, -3.846], [-7.693, -6.8, -3.846], [-7.693, 4.08, -3.846], [-3.846, -6.8, -3.846], [-7.693, -1.36, -3.846], [-5.77, -8.159, -3.846], [-5.77, -2.72, -3.846], [-9.616, -2.72, -3.846], [-1.923, -2.72, -3.846], [-5.77, 2.72, -3.846], [-5.77, -9.519, -1.923], [-5.77, -4.08, -1.923], [-9.616, -4.08, -1.923], [-1.923, -4.08, -1.923], [-5.77, 1.36, -1.923], [-3.846, -5.44, -1.923], [-3.846, 0.0, -1.923], [-7.693, 0.0, -1.923], [0.0, 0.0, -1.923], [-7.693, -5.44, -1.923], [-3.846, -6.8, 0.0], [-3.846, -1.36, 0.0], [-7.693, -1.36, 0.0], [-7.693, 4.08, 0.0], [-7.693, -6.8, 0.0], [-1.923, -2.72, 0.0], [-5.77, -8.159, 0.0], [-5.77, 2.72, 0.0], [-9.616, -2.72, 0.0], [-5.77, -2.72, 0.0], [-1.923, -4.08, 1.923], [-5.77, -9.519, 1.923], [-5.77, 1.36, 1.923], [-9.616, -4.08, 1.923], [-5.77, -4.08, 1.923], [0.0, 0.0, 1.923], [-3.846, -5.44, 1.923], [-7.693, -5.44, 1.923], [-7.693, 0.0, 1.923], [-3.846, 0.0, 1.923], [-7.693, 4.08, 3.846], [-3.846, -6.8, 3.846], [-7.693, -6.8, 3.846], [-7.693, -1.36, 3.846], [-3.846, -1.36, 3.846], [-9.616, -2.72, 3.846], [-1.923, -2.72, 3.846], [-5.77, -2.72, 3.846], [-5.77, 2.72, 3.846], [-5.77, -8.159, 3.846], [-9.606, -4.081, 5.78], [-1.91, -4.092, 5.754], [-5.754, -4.074, 5.772], [-5.772, 1.355, 5.758], [-5.769, -9.526, 5.775], [-7.684, -0.017, 5.785], [0.001, 0.004, 5.781], [-3.844, -0.004, 5.775], [-7.672, -5.43, 5.749], [-3.84, -5.448, 5.78], [-5.76, 2.765, 7.637], [-7.669, -6.806, 7.644], [-3.827, -1.377, 7.693], [-1.917, -2.746, 7.673], [-9.603, -2.719, 7.706], [-3.842, -6.823, 7.704], [-5.755, -8.184, 7.712], [-7.668, -1.37, 7.73], [-5.745, -2.73, 7.708], [-7.699, 4.086, 7.714], [-5.723, 1.407, 9.518], [-7.651, -5.446, 9.535], [-3.852, -0.009, 9.603], [-1.945, -4.142, 9.554], [-7.642, 0.042, 9.622], [-5.736, -4.122, 9.61], [-9.549, -4.062, 9.643], [-3.838, -5.528, 9.658], [-5.757, -9.546, 9.671], [-11.492, -5.453, 9.687], [-2.057, -2.728, 11.39], [-7.681, -6.684, 11.495], [-4.467, -0.934, 11.662], [-5.701, 2.639, 11.529], [-7.735, 3.895, 11.568], [-5.824, -2.892, 11.601], [-5.876, -8.198, 11.618], [-9.553, -2.859, 11.678], [-3.768, -6.796, 11.686], [-7.144, -0.825, 11.756], [-4.016, -9.861, 12.527], [-5.729, 0.581, 12.954], [-9.418, -0.937, 12.989], [-3.88, -2.853, 12.877], [-7.603, -2.748, 13.077], [-5.716, -6.489, 13.079], [-1.662, -4.032, 13.23], [-7.623, -5.267, 13.466], [-3.803, -0.668, 13.934], [-3.779, -5.253, 13.619], [-5.619, 2.724, 13.909], [-9.562, -3.609, 13.938], [-5.714, -3.724, 14.048], [-7.514, -0.342, 14.122], [-7.835, 4.202, 14.203], [-5.689, -8.5, 14.252], [-3.574, -7.506, 14.446], [-9.569, -5.818, 14.444], [-2.178, -2.264, 14.642], [-5.68, -1.579, 14.906], [-7.616, 1.937, 14.779], [-7.582, -7.268, 14.873], [-1.952, 0.193, 14.919], [-4.838, 0.997, 15.234], [-2.052, -4.856, 15.823], [-5.508, -6.06, 15.868], [-8.028, -2.496, 15.996], [-3.618, -9.8, 16.007], [-6.829, 0.205, 16.528], [-3.744, -0.893, 16.76], [-5.835, 3.109, 16.603], [-4.93, -3.429, 16.498], [-8.661, -5.206, 16.636], [-2.993, 1.951, 16.546], [-0.981, -1.675, 16.645], [-2.983, -7.217, 16.76], [-7.945, 1.821, 17.926], [-2.706, -3.146, 17.59], [-7.233, -6.831, 17.617], [-6.223, -1.77, 17.733], [-1.568, 0.448, 17.737], [-6.823, -4.29, 17.878], [-5.046, 1.06, 17.969], [-8.74, -0.823, 17.987], [-3.873, -5.308, 17.947], [-9.723, -3.513, 18.148], [-4.894, -7.918, 18.001], [-6.913, 4.897, 18.161], [-6.863, 0.086, 19.556], [-4.844, -3.35, 19.389], [-2.982, -7.071, 19.647], [-8.651, -5.404, 19.558], [-3.026, 2.041, 19.449], [-1.244, -1.579, 19.476], [-5.807, -6.091, 19.463], [-4.018, -9.72, 19.68], [-6.009, 2.884, 19.532], [-4.007, -0.672, 19.65], [-2.001, -4.402, 19.616], [-7.774, -2.649, 19.545], [-4.898, 1.11, 21.063], [-3.072, -2.518, 21.119], [-8.666, -0.934, 21.14], [-6.695, -4.387, 21.054], [-5.046, -7.826, 21.088], [-6.949, 4.758, 21.09], [-4.067, -5.21, 21.088], [-9.606, -3.506, 21.148], [-7.614, -7.064, 21.227], [-2.223, 0.185, 21.229], [-7.765, 2.082, 21.057], [-5.896, -1.718, 21.152], [-7.653, -2.638, 22.829], [-5.844, -6.153, 22.921], [-4.093, -9.632, 22.668], [-5.887, 2.899, 22.597], [-4.096, -0.771, 22.807], [-1.975, -4.342, 22.575], [-3.086, 1.965, 22.73], [-1.102, -1.575, 22.624], [-6.877, 0.199, 22.603], [-4.854, -3.475, 22.626], [-2.866, -7.062, 22.656], [-8.745, -5.313, 22.637]]}}, {"contact_face": "(111)", "contact_strains_percent": [3.6, 1.5], "area_angstrom2": 83.7, "formula": "Ga15Ni41Si102Zr22", "electron_barrier_eV": 0.32, "hole_barrier_eV": 0.8, "interface_energy_J_per_m2": 0.12, "rough_electron_barriers_at_the_semiconductors_upper_and_lower_faces_from_the_field_in_its_middle_eV": [0.24, 0.4], "depth_of_the_deepest_atom_whose_bonding_differs_from_the_bulks_angstrom": 4.0, "k_mesh": [4, 4, 1], "largest_force_eV_per_angstrom": 0.063, "relaxation_settled": true, "thickest_mixed_layer_angstrom": 2.2, "contact_atoms": 78, "contact_atoms_over_3.6_angstrom_from_the_semiconductors": 43, "structure_from_the_learned_potential": {"lattice_angstrom": [[-7.693, 0.0, 0.0], [-3.846, -10.879, 0.0], [-2.122, 1.645, 36.903]], "species": ["Ga", "Ga", "Ga", "Ga", "Ga", "Ni", "Ni", "Ni", "Ni", "Ni", "Zr", "Zr", "Zr", "Zr", "Zr", "Ni", "Ni", "Ni", "Ni", "Si", "Si", "Si", "Si", "Si", "Si", "Si", "Si", "Ni", "Zr", "Si", "Si", "Si", "Si", "Si", "Si", "Si", "Si", "Si", "Si", "Si", "Si", "Si", "Si", "Si", "Si", "Si", "Si", "Si", "Si", "Si", "Si", "Si", "Si", "Si", "Si", "Si", "Si", "Si", "Si", "Si", "Si", "Si", "Si", "Si", "Si", "Si", "Si", "Si", "Si", "Si", "Si", "Si", "Si", "Si", "Si", "Si", "Si", "Si", "Si", "Si", "Si", "Si", "Si", "Si", "Si", "Si", "Si", "Si", "Si", "Si", "Si", "Si", "Si", "Si", "Si", "Si", "Si", "Si", "Si", "Si", "Si", "Si", "Si", "Si", "Si", "Si", "Si", "Si", "Si", "Si", "Si", "Si", "Si", "Si", "Si", "Si", "Si", "Zr", "Ni", "Si", "Ni", "Ni", "Si", "Si", "Ni", "Si", "Si", "Si", "Ni", "Ni", "Zr", "Zr", "Zr", "Zr", "Zr", "Ni", "Ni", "Ni", "Ni", "Ni", "Ga", "Ga", "Ga", "Ga", "Ga", "Ni", "Ni", "Ni", "Ni", "Ni", "Zr", "Zr", "Zr", "Zr", "Zr", "Ni", "Ni", "Ni", "Ni", "Ni", "Ga", "Ga", "Ga", "Ga", "Ga", "Ni", "Ni", "Ni", "Ni", "Ni", "Zr", "Zr", "Zr", "Zr", "Zr", "Ni", "Ni", "Ni", "Ni", "Ni"], "cartesian_positions_angstrom": [[-9.536, -8.716, -15.748], [-5.838, -10.672, -15.367], [-5.777, -2.001, -15.356], [-2.234, -4.291, -15.311], [-5.785, -6.311, -15.372], [-4.447, 0.036, -14.743], [-5.048, -8.462, -14.482], [-4.648, -4.204, -14.478], [-8.025, -1.275, -14.277], [-8.169, -5.769, -14.298], [-2.996, -6.861, -13.918], [-7.528, -8.289, -13.765], [-2.991, -1.982, -13.592], [-10.685, -10.051, -13.567], [-7.498, -3.608, -13.306], [-5.691, -10.318, -12.973], [-5.698, -1.595, -12.965], [-5.96, -5.997, -12.833], [-2.537, -4.55, -12.743], [-8.074, -10.612, -12.397], [-4.867, -3.827, -12.24], [-5.144, -8.13, -12.173], [-8.107, -1.168, -11.948], [-8.279, -6.177, -11.996], [-9.355, -8.428, -11.726], [-3.924, -6.057, -11.56], [-2.032, -2.867, -11.26], [-2.585, -0.632, -11.042], [-5.488, -1.486, -10.492], [-5.584, -9.355, -10.014], [-0.04, -0.057, -9.729], [-7.739, -5.449, -9.728], [-5.744, -4.115, -9.713], [-9.608, -9.468, -9.628], [-7.577, -10.604, -9.407], [-1.893, -4.084, -9.341], [-3.827, -5.398, -9.361], [-5.758, -8.24, -7.837], [-5.787, -2.687, -7.745], [-7.661, -6.846, -7.806], [-7.695, -1.298, -7.701], [-3.836, -1.308, -7.656], [-9.622, -8.159, -7.679], [-1.904, -2.65, -7.563], [-3.873, -6.865, -7.597], [-9.612, -9.507, -5.757], [-5.783, -9.516, -5.822], [-5.769, -4.073, -5.798], [-1.9, -4.09, -5.73], [-7.678, -5.474, -5.831], [-3.843, -5.429, -5.746], [-3.866, 0.022, -5.727], [0.007, 0.036, -5.763], [-7.693, -6.8, -3.846], [-3.846, -6.8, -3.846], [-3.846, -1.36, -3.846], [-7.693, -1.36, -3.846], [-5.77, -2.72, -3.846], [-1.923, -2.72, -3.846], [-5.77, -8.159, -3.846], [-9.616, -8.159, -3.846], [-5.77, -4.08, -1.923], [-1.923, -4.08, -1.923], [-5.77, -9.519, -1.923], [-9.616, -9.519, -1.923], [-3.846, 0.0, -1.923], [0.0, 0.0, -1.923], [-3.846, -5.44, -1.923], [-7.693, -5.44, -1.923], [-3.846, -1.36, 0.0], [-7.693, -1.36, 0.0], [-3.846, -6.8, 0.0], [-7.693, -6.8, 0.0], [-5.77, -8.159, 0.0], [-9.616, -8.159, 0.0], [-1.923, -2.72, 0.0], [-5.77, -2.72, 0.0], [-5.77, -9.519, 1.923], [-9.616, -9.519, 1.923], [-1.923, -4.08, 1.923], [-5.77, -4.08, 1.923], [-3.846, -5.44, 1.923], [-7.693, -5.44, 1.923], [0.0, 0.0, 1.923], [-3.846, 0.0, 1.923], [-3.846, -6.8, 3.846], [-7.693, -6.8, 3.846], [-7.693, -1.36, 3.846], [-3.846, -1.36, 3.846], [-1.923, -2.72, 3.846], [-5.77, -2.72, 3.846], [-9.616, -8.159, 3.846], [-5.77, -8.159, 3.846], [-7.732, -1.461, 7.522], [-1.962, -4.072, 5.804], [-5.744, -4.092, 5.797], [-9.605, -9.515, 5.786], [-5.792, -9.559, 5.68], [-0.019, 0.021, 5.71], [-3.868, -0.011, 5.806], [-7.708, -5.384, 5.739], [-3.835, -5.471, 5.798], [-3.925, -1.298, 7.803], [-5.784, -2.716, 7.705], [-3.752, -6.91, 7.674], [-7.605, -6.771, 7.618], [-5.748, -8.206, 7.548], [-2.049, -2.688, 7.743], [-9.505, -8.248, 7.805], [-5.969, -9.608, 9.367], [-0.109, -0.057, 9.339], [-4.347, -5.907, 9.714], [-9.623, -9.641, 9.817], [-6.682, -5.717, 9.517], [-6.556, -3.377, 9.859], [-3.958, -0.324, 10.004], [-2.654, -3.388, 9.899], [-9.242, -6.634, 10.136], [-0.776, -2.193, 10.156], [-4.147, -9.142, 10.897], [-6.519, -10.135, 11.619], [-5.83, -7.653, 10.712], [-0.497, -0.518, 11.725], [-4.719, -2.745, 11.243], [-2.197, -8.607, 11.89], [-8.725, -4.21, 11.478], [-7.592, -8.051, 12.03], [-3.86, -6.945, 11.838], [-3.435, -4.731, 11.468], [-6.941, -2.538, 12.118], [-2.321, -2.142, 12.805], [-6.328, -5.325, 12.239], [-5.173, -0.374, 12.731], [-5.01, -8.908, 13.416], [-9.332, -6.389, 13.342], [0.104, -0.448, 13.879], [-4.688, -3.312, 13.417], [-0.61, -3.952, 13.721], [-4.372, -5.869, 13.707], [-7.823, -9.248, 13.88], [-2.473, -9.079, 14.557], [-2.851, -4.342, 14.79], [-6.617, -2.453, 14.644], [-6.783, -6.881, 14.745], [-2.706, -0.158, 14.904], [-5.589, -4.559, 15.402], [-1.432, -2.251, 15.467], [-5.38, -0.288, 15.415], [-5.634, -8.908, 15.855], [-1.464, -6.984, 15.8], [-4.137, -6.68, 16.111], [-8.05, -4.619, 16.282], [-4.076, -2.383, 16.237], [-0.16, -0.182, 16.478], [-8.043, -9.061, 16.628], [-6.546, -2.509, 17.102], [-2.684, -0.357, 17.48], [-3.023, -8.693, 17.0], [-6.66, -6.74, 17.222], [-2.844, -4.587, 17.391], [-5.42, -4.662, 17.94], [-1.579, -2.534, 18.131], [-5.269, -0.456, 18.104], [-5.387, -9.037, 18.219], [-9.303, -6.737, 18.168], [-4.171, -6.787, 18.727], [-8.006, -4.727, 18.967], [-4.211, -2.632, 18.849], [-0.557, -0.427, 19.118], [-7.762, -9.328, 19.162], [-2.759, -9.153, 19.543], [-6.652, -6.905, 19.836], [-2.857, -4.659, 20.0], [-6.75, -2.488, 19.736], [-2.881, -0.551, 20.133], [-5.508, -4.602, 20.406], [-1.417, -2.567, 20.968], [-5.484, -0.365, 20.718], [-5.305, -9.158, 20.668], [-9.139, -7.036, 20.589]]}, "structure_relaxed_in_r2scan": {"lattice_angstrom": [[-7.693, 0.0, 0.0], [-3.846, -10.879, 0.0], [-2.104, 1.618, 36.922]], "species": ["Ga", "Ga", "Ga", "Ga", "Ga", "Ni", "Ni", "Ni", "Ni", "Ni", "Zr", "Zr", "Zr", "Zr", "Zr", "Ni", "Ni", "Ni", "Ni", "Si", "Si", "Si", "Si", "Si", "Si", "Si", "Si", "Ni", "Zr", "Si", "Si", "Si", "Si", "Si", "Si", "Si", "Si", "Si", "Si", "Si", "Si", "Si", "Si", "Si", "Si", "Si", "Si", "Si", "Si", "Si", "Si", "Si", "Si", "Si", "Si", "Si", "Si", "Si", "Si", "Si", "Si", "Si", "Si", "Si", "Si", "Si", "Si", "Si", "Si", "Si", "Si", "Si", "Si", "Si", "Si", "Si", "Si", "Si", "Si", "Si", "Si", "Si", "Si", "Si", "Si", "Si", "Si", "Si", "Si", "Si", "Si", "Si", "Si", "Si", "Si", "Si", "Si", "Si", "Si", "Si", "Si", "Si", "Si", "Si", "Si", "Si", "Si", "Si", "Si", "Si", "Si", "Si", "Si", "Si", "Si", "Si", "Si", "Zr", "Ni", "Si", "Ni", "Ni", "Si", "Si", "Ni", "Si", "Si", "Si", "Ni", "Ni", "Zr", "Zr", "Zr", "Zr", "Zr", "Ni", "Ni", "Ni", "Ni", "Ni", "Ga", "Ga", "Ga", "Ga", "Ga", "Ni", "Ni", "Ni", "Ni", "Ni", "Zr", "Zr", "Zr", "Zr", "Zr", "Ni", "Ni", "Ni", "Ni", "Ni", "Ga", "Ga", "Ga", "Ga", "Ga", "Ni", "Ni", "Ni", "Ni", "Ni", "Zr", "Zr", "Zr", "Zr", "Zr", "Ni", "Ni", "Ni", "Ni", "Ni"], "cartesian_positions_angstrom": [[-9.543, -8.672, -15.752], [-5.839, -10.708, -15.429], [-5.726, -2.046, -15.378], [-2.196, -4.303, -15.337], [-5.748, -6.409, -15.406], [-4.444, -0.013, -14.77], [-4.986, -8.522, -14.512], [-4.537, -4.43, -14.504], [-8.013, -1.273, -14.293], [-8.175, -5.799, -14.307], [-3.004, -6.879, -13.905], [-7.5, -8.292, -13.788], [-2.979, -1.981, -13.639], [-10.638, -10.042, -13.57], [-7.523, -3.592, -13.355], [-5.653, -10.329, -13.036], [-5.683, -1.56, -12.93], [-5.994, -5.974, -12.856], [-2.549, -4.54, -12.732], [-8.016, -10.631, -12.424], [-4.892, -3.789, -12.346], [-5.166, -8.125, -12.202], [-8.061, -1.168, -11.98], [-8.279, -6.191, -12.015], [-9.32, -8.43, -11.753], [-4.017, -6.012, -11.609], [-1.922, -2.859, -11.292], [-2.496, -0.609, -11.045], [-5.547, -1.51, -10.495], [-5.617, -9.305, -10.014], [-0.081, -0.046, -9.754], [-7.747, -5.469, -9.738], [-5.776, -4.108, -9.694], [-9.61, -9.456, -9.656], [-7.595, -10.634, -9.432], [-1.893, -4.088, -9.369], [-3.846, -5.392, -9.397], [-5.765, -8.243, -7.821], [-5.809, -2.714, -7.717], [-7.667, -6.846, -7.803], [-7.701, -1.294, -7.716], [-3.864, -1.317, -7.662], [-9.628, -8.158, -7.692], [-1.919, -2.648, -7.582], [-3.88, -6.86, -7.618], [-9.62, -9.504, -5.767], [-5.785, -9.515, -5.811], [-5.777, -4.082, -5.78], [-1.905, -4.09, -5.742], [-7.681, -5.481, -5.831], [-3.848, -5.434, -5.755], [-3.869, 0.014, -5.737], [-0.001, 0.027, -5.766], [-7.693, -6.8, -3.846], [-3.846, -6.8, -3.846], [-3.846, -1.36, -3.846], [-7.693, -1.36, -3.846], [-5.77, -2.72, -3.846], [-1.923, -2.72, -3.846], [-5.77, -8.159, -3.846], [-9.616, -8.159, -3.846], [-5.77, -4.08, -1.923], [-1.923, -4.08, -1.923], [-5.77, -9.519, -1.923], [-9.616, -9.519, -1.923], [-3.846, 0.0, -1.923], [0.0, 0.0, -1.923], [-3.846, -5.44, -1.923], [-7.693, -5.44, -1.923], [-3.846, -1.36, 0.0], [-7.693, -1.36, 0.0], [-3.846, -6.8, 0.0], [-7.693, -6.8, 0.0], [-5.77, -8.159, 0.0], [-9.616, -8.159, 0.0], [-1.923, -2.72, 0.0], [-5.77, -2.72, 0.0], [-5.77, -9.519, 1.923], [-9.616, -9.519, 1.923], [-1.923, -4.08, 1.923], [-5.77, -4.08, 1.923], [-3.846, -5.44, 1.923], [-7.693, -5.44, 1.923], [0.0, 0.0, 1.923], [-3.846, 0.0, 1.923], [-3.846, -6.8, 3.846], [-7.693, -6.8, 3.846], [-7.693, -1.36, 3.846], [-3.846, -1.36, 3.846], [-1.923, -2.72, 3.846], [-5.77, -2.72, 3.846], [-9.616, -8.159, 3.846], [-5.77, -8.159, 3.846], [-7.707, -1.46, 7.54], [-1.946, -4.054, 5.786], [-5.734, -4.103, 5.808], [-9.58, -9.525, 5.79], [-5.782, -9.574, 5.678], [0.004, 0.021, 5.728], [-3.856, -0.036, 5.818], [-7.71, -5.392, 5.741], [-3.805, -5.487, 5.808], [-3.904, -1.306, 7.839], [-5.77, -2.739, 7.739], [-3.726, -6.918, 7.707], [-7.582, -6.777, 7.604], [-5.735, -8.2, 7.519], [-2.023, -2.676, 7.711], [-9.468, -8.293, 7.822], [-5.944, -9.532, 9.392], [-0.138, -0.013, 9.334], [-4.333, -5.836, 9.696], [-9.611, -9.692, 9.874], [-6.67, -5.76, 9.519], [-6.684, -3.424, 9.85], [-3.986, -0.505, 10.114], [-2.218, -4.18, 9.469], [-9.197, -6.63, 10.17], [-0.934, -2.265, 9.977], [-4.133, -9.112, 10.958], [-6.686, -10.022, 11.496], [-5.812, -7.602, 10.778], [-0.73, -0.534, 11.61], [-4.903, -2.669, 11.252], [-2.204, -8.554, 11.928], [-8.836, -4.144, 11.58], [-7.557, -7.932, 12.163], [-3.851, -6.825, 11.847], [-3.488, -4.506, 11.35], [-7.125, -2.531, 12.016], [-2.549, -2.018, 12.809], [-6.413, -5.283, 12.269], [-5.544, -0.251, 12.665], [-5.026, -8.956, 13.438], [-9.367, -6.312, 13.406], [-0.344, -0.707, 13.814], [-4.82, -3.225, 13.422], [-0.708, -3.772, 13.773], [-4.409, -5.759, 13.714], [-7.887, -9.344, 13.847], [-2.479, -8.951, 14.616], [-2.897, -4.246, 14.805], [-6.632, -2.369, 14.691], [-6.784, -6.883, 14.744], [-2.669, -0.096, 14.987], [-5.605, -4.461, 15.425], [-1.506, -2.215, 15.557], [-5.315, -0.294, 15.226], [-5.594, -8.809, 15.904], [-1.448, -6.953, 15.839], [-4.144, -6.577, 16.106], [-8.05, -4.586, 16.281], [-4.115, -2.326, 16.312], [-0.112, -0.093, 16.384], [-8.036, -9.061, 16.627], [-6.676, -2.41, 17.169], [-2.595, -0.349, 17.486], [-3.068, -8.579, 17.04], [-6.704, -6.714, 17.227], [-2.823, -4.528, 17.386], [-5.43, -4.614, 17.944], [-1.529, -2.525, 18.156], [-5.29, -0.438, 18.126], [-5.331, -9.064, 18.258], [-9.315, -6.711, 18.182], [-4.194, -6.72, 18.755], [-7.943, -4.805, 18.956], [-4.21, -2.581, 18.924], [-0.308, -0.455, 19.011], [-7.678, -9.43, 19.139], [-2.702, -9.108, 19.546], [-6.627, -6.961, 19.827], [-2.786, -4.658, 19.996], [-6.704, -2.568, 19.787], [-2.751, -0.611, 20.158], [-5.403, -4.685, 20.42], [-1.322, -2.65, 21.022], [-5.42, -0.387, 20.633], [-5.231, -9.187, 20.707], [-9.092, -7.017, 20.601]]}}], "notes_on_the_results": {"notes": ["in all of its cells the two crystals have mixed, so the interface isn't abrupt: the barrier there is that of the mixed layer found, and not of the contact's own crystal and face, and the interface energy includes the heat of that reaction, as far as this thin cell and short search let it go", "the search could add or remove atoms at the chemical potentials given, as if from a reservoir, and the interface energy includes what that gained; had the two crystals been their only source, with pure elements left over, the same cells would give 0.62 J/m², or less if those elements reacted in turn"]}, "run_times": ["structure search with the learned potential PET-MAD, 3 runs (180 to 262 atoms): 583 to 792 s each on 16 vCPUs (Intel Xeon).", "r²SCAN relaxation in our DFT code (262 atoms): 584 s on 60 vCPUs (Intel Xeon).", "r²SCAN single point in our DFT code (262 atoms): 663 s on 60 vCPUs (AMD EPYC).", "r²SCAN relaxation in our DFT code (180 atoms): 297 s on 16 vCPUs (AMD EPYC).", "r²SCAN single point in our DFT code (180 atoms): 256 s on 16 vCPUs (AMD EPYC)."]}